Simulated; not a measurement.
{"formula": "SrMg3TiN4", "space_group": "I4_1/a", "property": "spin–orbit splittings at the band edges", "method": {"name": "r²SCAN with spin–orbit coupling", "program": "dft", "known_error": "In our tests on 11 semiconductors with no atom heavier than tellurium, r²SCAN's split-off energies were typically 5% under the measured ones (in Carrier and Wei, arXiv:cond-mat/0403409), while its gaps are usually too narrow, and its spin splittings have had only one test against measurement (Sakano et al., arXiv:1205.3005)."}, "notes": ["The bands, and so the gap, were made self-consistent with spin–orbit coupling, with no atom moved.", "The crystal has an inversion, which with time reversal keeps every level twofold, so no band's spins are split.", "Coordinates of k are in the reciprocal axes of the conventional cell.", "The remaining notes are on the crystal's structure and ground state.", "The gap in r²SCAN is typically 20 to 30% too narrow, by our tests."], "structure": {"origin_choice": 2, "cell": {"a": 11.845, "c": 13.731}, "sites": [["Sr", "16f", 0.2446, 0.0042, 0.3155], ["Mg", "16f", 0.0158, 0.4021, 0.8177], ["Mg", "16f", 0.023, 0.4083, 0.5596], ["Mg", "16f", 0.0237, 0.4078, 0.0626], ["Ti", "16f", 0.0273, 0.4205, 0.31], ["N", "16f", 0.0631, 0.0862, 0.4276], ["N", "16f", 0.0657, 0.0787, 0.1943], ["N", "16f", 0.0758, 0.0759, 0.6864], ["N", "16f", 0.0848, 0.0837, 0.9422]], "relaxed_in": "r²SCAN", "starting_structure": "a guess, made by putting other elements into another crystal's structure, and relaxing or resizing it with learned potentials"}, "values": {"r²SCAN_gap_without_the_coupling_eV": 3.06, "r²SCAN_gap_with_the_coupling_eV": 3.06, "valence_top_at": "near k = (0.04, 0.04, 0.92)", "conduction_bottom_at": "Γ", "valence_spin_splitting_meV": 0, "valence_spin_splitting_coefficient_α_eV_Å": 0, "conduction_spin_splitting_meV": 0, "conduction_spin_splitting_coefficient_α_eV_Å": 0}, "ground_state": {"method": "r²SCAN", "program": "dft", "energy_above_hull_meV_per_atom": 0, "magnetic_order": "none"}, "notes_on_the_results": {"notes": ["Without the coupling, neither edge is a threefold level that lies clear of the other bands, so no split-off energy is given."]}, "run_times": {"this_property": ["r²SCAN+SOC single point with band energies (72 atoms, 16 k-points, with a search for the band edges over many further k-points): 82 s on 16 vCPUs (Intel Xeon)."]}}